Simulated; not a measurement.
{"formula": "Ca2Ir4GeAs3", "space_group": "P-4m2", "property": "optical response and colour of a metal", "method": {"name": "r²SCAN", "program": "dft", "known_error": "In our tests on 21 metals, its reflectance near 633 nm missed the measured one by 4 percentage points in the median, but by 19 to 28 in copper, TiN and AuAl₂, and in an earlier test by 38 in VN."}, "notes": ["The spectrum is that of independent particles, without local fields or spin–orbit coupling. The free electrons' damping isn't calculated, but taken as 0.1 eV. The transitions between bands are smeared by 0.1 eV, and their lifetimes, which would smooth peaks and dips, are left out.", "A reflectance is a flat surface's at normal incidence, and the colour is that of its mirror reflection in daylight. They and ε are means over polarisations. The film is free-standing and has that mean ε, and the sunlight is AM1.5G. The sphere is far smaller than the wavelength, and a value for a range is a mean over photon energy.", "The lowest plasmon is taken as the first energy at which ε₁ rises through zero with an ε₂ under 2, or under 5 if that zero is sharp. The strongest peak of energy loss can lie far higher. Over 8 eV ε₁ often grazes zero, so the plasmon can be many eV wide, and another zero could have counted. Its energy hasn't been tested against measurement."], "structure": {"cell": {"a": 4.192, "c": 10.175}, "sites": [["Ca", "2g", 0, 0.5, 0.2541], ["Ir", "1a", 0, 0, 0], ["Ir", "1b", 0.5, 0.5, 0], ["Ir", "2g", 0, 0.5, 0.6264], ["Ge", "1c", 0.5, 0.5, 0.5], ["As", "1d", 0, 0, 0.5], ["As", "2g", 0, 0.5, 0.8634]], "relaxed_in": "r²SCAN", "starting_structure": "a calculated one from the Alexandria database"}, "values": {"unscreened_plasma_energy_of_free_electrons_eV": 3.67, "least_unscreened_plasma_energy_over_polarisations_eV": 2.03, "polarisation_of_plasmon_and_onset": "across c", "lowest_plasmon_eV": 19.4, "interband_onset_eV": null, "reflectance_percent": {"450 nm": 40, "550 nm": 51, "633 nm": 52, "650 nm": 52}, "permittivity_at_633_nm": {"ε1": -2.0, "ε2": 15}, "interband_ε2": {"0.5 eV": 48, "0.75 eV": 38, "1 eV": 42, "1.25 eV": 31, "1.5 eV": 23, "2 eV": 15, "3 eV": 9.3, "5 eV": 6.5}, "plasmonic_quality_−ε1/ε2_at_633_nm": 0.14, "colour_CIELAB": {"L*": 76, "a*": 0, "b*": 10, "C*": 10}, "sunlight_absorbed_by_an_opaque_piece_percent": 44, "daylight_through_a_10_nm_film_percent": 35, "width_of_hyperbolic_range_eV": 0.0, "absorption_of_a_small_sphere_in_water_um2_per_um3": {"400 to 700 nm": 21, "700 to 1350 nm": 5.9}, "mean_interband_ε2_from_800_to_2500_nm": 36}, "ground_state": {"method": "r²SCAN", "program": "dft", "energy_above_hull_meV_per_atom": 62, "magnetic_order": "none"}, "notes_on_the_results": {"notes": ["The free electrons' plasma energy is 3.67 eV (4.3 across c and 2.0 along c). The plasmon is given for light polarised across c, where the crystal conducts best. That polarisation's ε₁ first rises through zero at 1.45 eV, but with an ε₂ of 18 that is too damped to count as a plasmon. The lowest zero that is sharp, or has little loss, is the plasmon at 19.40 eV.", "Up to 8 eV, the mean ε₂ of the transitions between bands has a local peak of 8.5 at 6.7 eV. For light polarised across c, the ε₂ of the transitions between bands is already over 1 at 0.3 eV, the lowest energy that is looked at, so no onset is given. A clear window, in which it stays under 1 just above the plasmon, is looked for only where the plasmon lies under 5 eV.", "At 633 nm, by axis, ε is 1.4 + 14i across c and −8.9 + 16i along c. Depending on the polarisation, it reflects 46% across c and 63% along c, a contrast of 17 points.", "The absorption of a small sphere of it in water has no strong, clear peak between 0.5 and 5 eV, but rises to 43 μm² per μm³ by 5 eV. The sphere's plasmon needs ε₁ near −3.5 and a small ε₂.", "From 0.3 eV, the lowest energy that is looked at, to 0.94 eV, ε₁ is negative for one polarisation and positive for another, and that is the widest of several such stretches. But to count as hyperbolic it has to be larger in size than ε₂ in both, and no such range is 0.05 eV wide. Within that stretch it comes nearest at 0.44 eV, where ε is −76 + 66i across c and 56 + 69i along c."]}, "run_times": {"this_property": ["r²SCAN single point with independent-particle optics (10 atoms, 384 k-points, 192-point k-mesh for the optics, 159 bands, k·p interpolation between the k-points): 2.1 min on 4 vCPUs (AMD EPYC)."]}}